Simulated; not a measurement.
{"formula": "Ag2VO2(AsO4)", "space_group": "P-1", "property": "surface energy and band edges", "of": {"face": "(0 0 1)", "termination": "half a plane of O, with Ag at 0.97 Å beneath it as cut"}, "method": {"name": "r²SCAN on a slab, with HSE06 for the band edges that are marked so", "program": "dft", "known_error": "In our tests on ten faces, ionisation energies were on average 0.4 eV off in HSE06 and 0.8 in r²SCAN, and up to 1.1 and 1.7 too low (MgO), and seven faces' affinities 0.3 and 0.4 eV off on average, and up to 0.9 and 1.2; the surface energy is untested."}, "notes": ["The band edges are the crystal's own, and leave out the face's states in the gap.", "The cut leaves half of one plane on each side, and a face that ends in a whole plane can have very different values.", "The cut breaks 4.9 V–O (1.70 Å) bonds per nm², besides 4.9 Ag–O (2.73 Å) contacts, for the two new faces together.", "The slab is bare and stoichiometric. A learned potential (PET-OMat) chose its cut and starting positions, from which r²SCAN relaxed it, with its middle held. A reconstruction may have been missed.", "The remaining notes are on the crystal's structure and ground state.", "r²SCAN puts Cu's and Ag's filled d levels too high, so such a compound's gap is typically 0.8 to 1.5 eV too narrow, and can close."], "caution": "Some of these results are doubtful; see the notes after them.", "values": {"surface_energy_J_per_m2": 0.46, "ionisation_energy_eV": 6.77, "electron_affinity_eV": 5.07, "ionisation_energy_hse06_eV": 7.57, "electron_affinity_hse06_eV": 4.66, "gap_at_face_eV": 1.41, "filled_surface_states_above_valence_top_eV": 0.28, "tensile_surface_stress_averaged_over_directions_N_per_m": 0.2, "outer_atoms_move_out_from_slab_middle_A": {"O": 0.24}}, "structure": {"cell": {"a": 6.424, "b": 6.376, "c": 7.098, "alpha": 92.69, "beta": 115.85, "gamma": 89.47}, "sites": [["Ag", "2i", 0.1098, 0.3851, 0.2106], ["Ag", "2i", 0.3136, 0.5956, 0.6514], ["V", "2i", 0.1196, 0.08, 0.7296], ["As", "2i", 0.3461, 0.8504, 0.1906], ["O", "2i", 0.0022, 0.7952, 0.4999], ["O", "2i", 0.1653, 0.9966, 0.2579], ["O", "2i", 0.2103, 0.2685, 0.9083], ["O", "2i", 0.2259, 0.8114, 0.926], ["O", "2i", 0.3963, 0.6191, 0.3075], ["O", "2i", 0.4075, 0.0053, 0.7201]], "relaxed_in": "r²SCAN", "starting_structure": "a calculated one from the Materials Project", "slab": {"atoms": 60, "thickness_A": 19.1, "surface_cell": {"a": 6.38, "b": 6.42, "gamma": 90.5}}}, "ground_state": {"method": "r²SCAN", "program": "dft", "energy_above_hull_meV_per_atom": 1, "magnetic_order": "none"}, "notes_on_the_results": {"notes": ["Relaxing forms new V–O bonds of 1.65 Å in place of severed ones.", "It moves Ag atoms by up to 1.6 Å, so the values are of a face that has rearranged, and may no longer end as it was cut.", "The remaining notes are on the crystal's structure and ground state.", "The crystal's relaxation moved far from the starting structure."]}, "run_times": {"this_property": ["The learned potential PET-OMat, first guess at the structure, which DFT may not use (20 atoms): 11 s on 4 vCPUs (AMD EPYC).", "The learned potential PET-OMat, screening and relaxations of candidate slabs, 3 runs (at most 128 atoms): from 2.6 min (1 face) to 18 min (16 faces) on 16 vCPUs, summing to 28 min.", "r²SCAN relaxation in a fixed cell (60 atoms, 6 k-points, cell with vacuum, 8 steps): 81 s on 4 vCPUs (Intel Xeon 6975P-C).", "r²SCAN single point (60 atoms, 12 k-points, cell with vacuum): 3 s on one H100 GPU.", "r²SCAN single point, 2 runs (20 atoms, 72 k-points): 23 to 33 s each on 4 vCPUs (Intel Xeon).", "r²SCAN single point (20 atoms, 4×4×4 k-mesh): 18 s on 16 vCPUs (Intel Xeon).", "r²SCAN relaxation in a fixed cell, 3 runs (cell with vacuum): from 32 s (40 atoms, 9 k-points, 9 steps) to 43 s (60 atoms, 9 k-points, 10 steps) on 16 vCPUs (AMD EPYC), summing to 1.9 min.", "r²SCAN single point, 3 runs (cell with vacuum): from 24 s (40 atoms, 16 k-points) to 40 s (60 atoms, 16 k-points) on 16 vCPUs (AMD EPYC), summing to 93 s.", "r²SCAN single point (40 atoms, 4 k-points, cell with vacuum): 28 s on 4 vCPUs (AMD EPYC).", "r²SCAN single point with band energies (60 atoms, 16 k-points, bands at 20 k-points, cell with vacuum): 57 s on 16 vCPUs (AMD EPYC).", "r²SCAN single point with band energies, 2 runs (20 atoms, 36 k-points, bands at 1 k-point): 14 to 15 s each on 4 vCPUs (AMD EPYC).", "HSE06 single point with band energies (20 atoms, 36 k-points, bands at 8 k-points): 34 s on 16 vCPUs (AMD EPYC).", "HSE06 single point (40 atoms, 4 k-points, cell with vacuum): 34 s on 16 vCPUs (AMD EPYC).", "Together these used 9.3 vCPU-hours and 3 s of an H100.", "These runs were for 3 cuts of its faces together."]}}